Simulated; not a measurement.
{"formula": "B6P", "space_group": "R-3m", "property": "electric field gradients and quadrupole couplings", "method": {"name": "r²SCAN", "program": "dft", "known_error": "In our tests on 74 crystals, 83 quadrupole couplings of various elements lay typically 10% from the measured ones, and within 25% four times in five, though small ones can be far off."}, "notes": ["The gradients are for atoms at rest. Vzz is the tensor's principal value of largest size. A coupling is the size of eQVzz/h, for the isotope's tabulated quadrupole moment Q (Stone, IAEA, INDC(NDS)-0833, 2021). A site's number counts its element's sites in the structure's order.", "The remaining notes are on the crystal's structure and ground state.", "The gap in r²SCAN is typically 20 to 30% too narrow, by our tests."], "values": {"sites": {"B1": {"Vzz_1e21_V_per_m2": -1.37, "asymmetry": 0.2, "Vzz_axis": "towards a neighbouring B", "isotope": "11B", "quadrupole_coupling_size_MHz": 1.35, "highest_NQR_line_MHz": 0.678}, "B2": {"Vzz_1e21_V_per_m2": 0.113, "asymmetry": 0.22, "Vzz_axis": "at 53° to its shortest bond (to B)", "isotope": "11B", "quadrupole_coupling_size_MHz": 0.111, "highest_NQR_line_MHz": 0.056}, "P": {"Vzz_1e21_V_per_m2": 8.58, "asymmetry": 0.0}}}, "structure": {"cell": {"a": 5.98, "c": 11.829}, "sites": [["B", "18h", 0.1046, 0.8954, 0.3826], ["B", "18h", 0.1555, 0.8445, 0.5284], ["P", "6c", 0, 0, 0.0948]], "relaxed_in": "r²SCAN", "starting_structure": "a calculated one from the Materials Project"}, "ground_state": {"method": "r²SCAN", "program": "dft", "energy_above_hull_meV_per_atom": 0, "magnetic_order": "none"}, "notes_on_the_results": {"notes": ["By Löwdin's projections, B1's p orbital along the axis of Vzz holds 0.93 electrons, and the two across it 0.71 each on average; B2's p orbital along the axis of Vzz holds 0.84 electrons, and the two across it 0.81 each on average. These counts move charge from anions to cations, so they compare only between sites with like neighbours, and to about 0.03 electron. They can explain a change of tens of percent in a gradient, but no smaller one."]}, "run_times": {"this_property": ["r²SCAN single point with electric field gradients (14 atoms, 7×7×7 k-mesh): 2 s on 4 vCPUs (AMD EPYC).", "r²SCAN single point (14 atoms, 7×7×7 k-mesh): 3 s on 4 vCPUs (AMD EPYC).", "Together these used 20 vCPU-seconds."]}}